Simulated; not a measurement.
{"material": "amorphous La₇₀Hf₃₀ oxide", "nominal_atomic_percent": {"Hf": 11.32, "La": 26.42, "O": 62.26}, "how_its_cells_were_made": "The learned potential PET-MAD-S 1.6 cooled 6 melts of about 98 atoms (starting temperature 4300 to 4500 K) at 95 to 290 K/ps, with its pressure corrected to DFT's, to 45% of their starting temperature, and then to 300 K in a few ps. VASP, in r²SCAN+rVV10 without spin, then relaxed each glass's atoms and volume at 0 K. Springs kept the hot anions from pairing. So fast a quench leaves more disorder than a real glass has, and the composition may really crystallise or unmix.", "cells": 6, "density": {"method": "The volume that VASP's r²SCAN+rVV10 gave after the learned potential's quench.", "known_error": "It was 4% from the measured density (root mean square) in 45 oxide glasses and dense films.", "g_per_cm3": 7.11}, "thermal_conductivity": {"method": "Calculated by the harmonic theory of Allen and Feldman, in r²SCAN+rVV10 without spin, by our plane-wave PAW DFT code. That relaxed each cell's atoms again at its volume, to 0.003 eV/Å, and found its force constants by perturbation theory, at 500 eV and Γ. They were interpolated to 4×4×4 wavevectors, with the long-ranged forces of the Born charges. A mode's diffusivity sums its couplings to the others by the heat flux, and we gave that sum's delta function a Gaussian's standard deviation of 0.85 to 0.88 meV, which is four spacings of the lower half of the modes. The modes have Bose–Einstein statistics, and the structure is frozen at every temperature. Anharmonicity, the long free paths of sound waves, any electrons' heat and a film's interfaces are left out.", "known_error": "It usually reads low, and it failed its check on films. For about 55 bulk oxide glasses at room temperature, it gave a median 0.8 of the measured value, and 0.65 to 1.1 for eight in ten. About a quarter of those were measured as diffusivities, which we multiplied by our own heat capacities. For 19 oxide and nitride films the median was 0.8 too, but that range was 0.5 to 1.6, and it predicted the changes between one laboratory's films no better than assuming none. In–Zn and In–Ga–Zn oxides read 0.45 to 0.75, and no oxide of Hf or Zr could be checked. Other temperatures are nearly unchecked, and the cold values can be much lower still, as Si₃N₄'s was at 100 K.", "numerical_tests": "In tests on three to fourteen oxide cells each, other k-points, a higher cutoff or HSE06 moved the value at 300 K by under 2%. Twice the atoms moved Al₂O₃'s by 2%, and SiO₂'s by −1 ± 8%. VASP's force constants, with our own sum, agreed within 3% in two cells.", "cautions": ["Some of these results are doubtful; see the notes after them."], "at_300_k_w_per_m_k": 0.75, "its_standard_error_over_the_cells": 0.006, "by_cell_at_300_k_w_per_m_k": {"1": 0.733, "2": 0.772, "3": 0.737, "4": 0.745, "5": 0.755, "6": 0.758}, "thermal_diffusivity_at_300_k_mm2_per_s": 0.341, "by_temperature_w_per_m_k": {"100 K": 0.428, "150 K": 0.562, "200 K": 0.652, "250 K": 0.711, "300 K": 0.75, "400 K": 0.796, "500 K": 0.821, "600 K": 0.835}, "notes_on_the_results": {"cautions": ["In cell 2, the Bragg reflections are near or over our limit for a glass, so there may be some crystalline order.", "In cells 1, 4 and 5, some interpolated modes away from Γ are imaginary, and are left out."]}}, "minimum_thermal_conductivity": {"method": "Cahill and Pohl's formula, for comparison, with the speeds of sound from Voigt's averages of VASP's r²SCAN+rVV10 elastic constants. For those a learned potential proposed how the ions follow a strain.", "known_error": "For about 75 oxides and nitrides, the value at 300 K was a median 1.0 times the measured one, and 0.7 to 1.6 for eight in ten. Such cells' Young's moduli average about a fifth under the measured ones, so the speeds are probably a tenth low.", "longitudinal_and_transverse_speeds_km_per_s": [4.33, 2.21], "at_300_k_w_per_m_k": 0.72, "at_high_temperature_w_per_m_k": 0.78}, "thermodynamics": {"method": "Our harmonic sums over the same r²SCAN+rVV10 modes of our DFT code, at constant volume.", "known_error": "They weren't checked against measurements. They leave out anharmonicity, expansion, the glass transition and the configurational entropy.", "heat_capacity_j_per_g_k": {"100 K": 0.154, "150 K": 0.216, "200 K": 0.26, "250 K": 0.289, "300 K": 0.309, "400 K": 0.333, "500 K": 0.346, "600 K": 0.354}, "vibrational_entropy_at_300_k_j_per_k_and_mole_of_atoms": 25.0, "zero_point_energy_mev_per_atom": 53.6}, "vibrations": {"method": "Our sums over the same harmonic r²SCAN+rVV10 modes and Allen–Feldman diffusivities of our DFT code, with the cells pooled. A participation ratio is 1 where all atoms share a mode's energy equally.", "known_error": "They weren't checked against measurements. In four cells of various glasses, VASP's wavenumbers agreed within about 5 cm⁻¹ (root mean square). So small a cell describes the lowest band poorly, and overstates a localised mode's participation ratio.", "columns": ["per cent of the modes", "their mean diffusivity in mm²/s", "per cent of the conductivity at 300 K", "their mean participation ratio at Γ", "per cent of the infrared intensity at Γ, by the Born charges of every cell"], "by_wavenumber_per_cm": {"0 to 50": [3.1, 0.722, 7.8, 0.21, 0.4], "50 to 100": [11.7, 0.466, 19.0, 0.28, 1.7], "100 to 150": [12.8, 0.396, 17.4, 0.31, 3.9], "150 to 200": [11.3, 0.304, 11.5, 0.37, 8.2], "200 to 250": [9.3, 0.234, 7.0, 0.38, 14.6], "250 to 300": [9.4, 0.3, 8.6, 0.35, 23.3], "300 to 350": [8.7, 0.32, 8.1, 0.33, 18.3], "350 to 400": [7.2, 0.294, 5.8, 0.31, 8.7], "400 to 450": [6.0, 0.279, 4.3, 0.28, 6.0], "450 to 500": [5.9, 0.283, 3.9, 0.28, 4.7], "500 to 550": [5.0, 0.295, 3.1, 0.27, 3.9], "550 to 600": [3.8, 0.294, 2.2, 0.25, 2.8], "600 to 650": [2.1, 0.254, 0.9, 0.17, 1.6], "650 to 700": [2.0, 0.108, 0.3, 0.12, 0.9], "700 to 750": [1.3, 0.031, 0.1, 0.06, 0.7], "750 to 800": [0.4, 0.019, 0.0, 0.04, 0.2], "800 to 850": [0.1, 0.002, 0.0, 0.02, 0.0]}}, "dielectric_response": {"method": "Perturbation theory in r²SCAN+rVV10 by our DFT code, on a shifted 2×2×2 mesh, with the ions' part from the harmonic modes at Γ. One soft mode can dominate that part in a cell, so these are medians over every cell.", "known_error": "These weren't themselves checked against measurements. In 356 oxide cells both constants were a median 2% above those of a method in VASP, whose static constant erred by about 25% against measured oxides. That one was 1.6 to 1.8 times too high for five of nine films with much La or Zr, and only 0.4 to 0.6 of the four highest measured constants, those of Nb₂O₅, SrTa₂O₆, LaLuO₃ and a bismuth borate.", "electronic_dielectric_constant": 4.28, "static_dielectric_constant": 25.9, "mean_born_charges_e": {"Hf": 4.74, "La": 4.12, "O": -2.61}}, "notes_on_the_results": {"remarks": ["2 of the 6 melts showed Bragg peaks at first, and ended amorphous only when cooled again, faster."]}, "run_times": ["r²SCAN+rVV10 relaxation, perturbation theory with a field and Allen–Feldman sums in our DFT code, 6 runs (98 to 101 atoms): 692 to 833 s each on 16 vCPUs (AMD EPYC)."]}